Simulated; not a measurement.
{"material": "amorphous SiO₂/largely crystalline HfO₂ with an oxide layer of 75% Bi and 25% La", "family": "dipole layers between amorphous silica and largely crystalline hafnia", "design": {"dopant": "La", "codopant": "Bi", "share": 75}, "added_cations_1e14_per_cm2": {"Bi": 5.44, "La": 1.81}, "method": "Learned potentials made this structure. NEP89 quenched the two films, and PET-MAD relaxed them, and then, with every mass set to 25 u, melted the middle of the stack at 5000 K, held it at 3200 K for 4.5 ps, cooled it to 1400 K in 9 ps and then to 100 K, and relaxed it. r²SCAN at 500 eV (PAW, Γ point, dipole correction) then relaxed it for up to 12 steps, towards 0.12 eV/Å. Atoms tagged 0 stayed where the potentials put them, and those tagged 2 moved as one body. The undoped stacks' and crystalline oxides' values were calculated beforehand in the DFT code, with the same PAW files. A threshold shift is the vacuum step of a blank, which is the same stack with a layer of HfO₂, less this stack's.", "check_against_measurements": "This method missed its check: for six elements, differences between mean shifts were 0.32 V off, where 0.25 was allowed and predicting no change gives 0.44. That supports a large change's direction, and not its size. The other quantities are unchecked. No measured shift was compared for Bi.", "limits": "There is no silicon channel, gate metal or fixed charge, and the layer was put at the interface by hand. The potentials have no explicit long-range electrostatics. PET-MAD's energies favour large dipoles more than r²SCAN's do, so it probably exaggerates differences between layers. The slab's free faces can set its gap. The melt's height is fixed by an assumed volume for each oxide, which the added thickness mostly repeats.", "note": "This is one small glass. Its step scatters from glass to glass by 0.6 to 1.2 V, depending on the layer, so only the mean of many is a prediction. A state's shares are as the DFT code divides it among the atoms, and another division would give other shares.", "zero_of_the_shifts": "The blank only adds HfO₂ to HfO₂, which should shift nothing, yet its vacuum step lies 0.26 ± 0.05 V from that of the stack with no layer, for an unknown cause. So the zero of these shifts is unsure by about that much, and those from the blank were mostly more negative than the measured ones.", "threshold_shift_of_all_cells_V": {"mean": -0.705, "standard_error": 0.06, "cells": 126, "mean_from_the_stack_with_no_layer": -0.448}, "r2SCAN": {"vacuum_step_hafnia_less_silica_eV": -1.198, "slab_gap_eV": 3.557, "highest_filled_state_shares": {"O": 0.79, "Si": 0.01, "Hf": 0.02, "Bi": 0.18, "La": 0.0}, "lowest_empty_state_shares": {"O": 0.47, "Si": 0.01, "Hf": 0.06, "Bi": 0.44, "La": 0.03}, "threshold_shift_V": -0.264, "largest_force_left_eV_per_angstrom": 0.657, "dopants": {"Bi": {"effective_coordination_number": 3.56, "oxygen_bond_angstrom": 2.185, "share_of_its_oxygens_on_Si": 0.39, "share_of_its_oxygens_on_Hf": 0.56}, "La": {"effective_coordination_number": 5.86, "oxygen_bond_angstrom": 2.446, "share_of_its_oxygens_on_Si": 0.29, "share_of_its_oxygens_on_Hf": 0.86}}, "Si_O_Si_bridges": 41, "oxygens_on_one_Si": 14, "O_O_bonds": 0}, "structure_from_the_learned_potentials": {"cell_angstrom": [10.5, 10.5, 30.0], "elements": "O Si O O O O O O O O O O O Si Si Si O O Si Si O O O O Si Si O Si Si O Si O Si O O O O Si O Si Si O O O Si O O O O O Si O O O O O O O Si O Si O Si O O Si Si Si Si O O O Hf O O Hf Hf O O O O O O O O O O O O Hf O O O Hf O Hf O O O O O O Hf O Hf O O Hf Hf Hf O O Hf O O O Hf Hf O O O O Hf O Hf Hf O Hf O Hf O Hf O O Hf Hf O O O Hf O O O Hf Bi Bi Bi O O O O O O La Bi Bi O Bi La O O O O O", "tags": "01100111000100001100110111110001100100111000001010010110000111100011001111121122222111212221111211212221112211212222112211212122112221122211121211111111111111111111", "positions_angstrom": [[9.02, 7.674, 6.282], [7.524, 7.994, 12.296], [1.387, 7.095, 10.987], [6.569, 7.898, 8.892], [5.704, 0.952, 7.934], [1.581, 7.427, 14.272], [5.923, 7.96, 12.093], [2.346, 1.429, 10.377], [7.184, 9.766, 6.344], [5.627, 4.313, 5.716], [6.888, 3.154, 7.601], [10.449, 1.19, 11.622], [9.786, 10.264, 6.242], [10.114, 6.482, 6.62], [3.222, 9.884, 6.562], [6.782, 3.162, 5.973], [9.51, 1.11, 14.116], [0.427, 2.383, 15.976], [4.653, 4.762, 6.982], [9.652, 3.538, 6.257], [5.658, 5.914, 10.582], [1.855, 9.435, 9.93], [3.261, 10.345, 8.114], [5.74, 2.633, 9.998], [4.759, 6.987, 11.521], [2.316, 7.88, 9.951], [3.861, 7.819, 10.484], [9.306, 1.721, 12.649], [9.175, 4.836, 8.879], [6.327, 1.685, 5.482], [5.993, 0.391, 6.41], [6.972, 10.124, 10.4], [2.558, 8.546, 15.119], [0.166, 2.249, 6.115], [3.303, 5.57, 6.557], [8.064, 6.888, 13.283], [5.41, 5.811, 7.948], [2.508, 6.942, 6.974], [3.65, 9.255, 14.14], [4.833, 10.417, 14.283], [7.683, 8.878, 9.59], [2.224, 7.022, 8.567], [3.272, 8.268, 6.482], [9.987, 6.098, 8.212], [8.67, 9.215, 6.773], [1.891, 0.118, 5.941], [8.298, 7.931, 10.815], [4.352, 3.371, 7.818], [5.467, 0.232, 12.752], [10.084, 5.055, 5.81], [0.534, 0.724, 6.644], [9.726, 4.522, 10.354], [1.067, 7.062, 6.263], [9.365, 3.346, 12.644], [4.01, 6.204, 12.66], [8.748, 9.251, 8.394], [8.274, 3.358, 5.401], [9.363, 3.619, 7.84], [5.638, 2.512, 8.407], [2.001, 1.53, 13.187], [6.882, 0.08, 11.994], [5.223, 3.502, 12.847], [10.42, 4.315, 11.816], [4.597, 10.316, 5.842], [0.81, 0.624, 8.274], [6.348, 6.304, 9.148], [1.483, 1.867, 11.719], [9.501, 1.658, 15.664], [2.168, 0.381, 9.164], [7.698, 5.417, 9.143], [7.823, 9.513, 12.791], [1.278, 3.481, 11.567], [9.28, 4.88, 20.299], [7.349, 3.392, 21.019], [7.312, 8.561, 20.939], [2.037, 0.762, 24.166], [9.137, 9.387, 20.366], [7.513, 5.257, 19.416], [3.786, 7.161, 24.598], [3.786, 9.968, 24.539], [7.284, 9.97, 24.547], [7.287, 1.912, 24.597], [3.786, 4.719, 24.544], [0.07, 5.598, 12.751], [5.946, 8.816, 18.614], [4.214, 3.384, 20.661], [9.026, 4.765, 22.59], [3.174, 7.504, 16.186], [9.035, 7.487, 22.783], [9.035, 0.765, 24.169], [5.534, 10.013, 22.585], [3.7, 9.228, 20.799], [10.323, 0.604, 20.239], [5.712, 4.725, 20.416], [5.098, 0.787, 19.235], [2.036, 6.013, 24.171], [0.391, 5.106, 19.131], [2.575, 3.973, 14.631], [9.025, 10.014, 22.585], [2.724, 6.681, 19.29], [7.284, 4.721, 24.552], [5.535, 4.765, 22.59], [5.537, 0.764, 24.17], [1.226, 9.238, 18.676], [5.6, 9.802, 20.348], [7.611, 0.412, 20.153], [3.786, 1.909, 24.597], [0.287, 3.35, 23.071], [10.386, 9.139, 16.87], [8.794, 1.947, 20.557], [2.034, 4.761, 22.588], [5.811, 2.312, 17.365], [3.788, 8.599, 23.068], [2.037, 2.234, 22.779], [5.536, 7.486, 22.785], [2.033, 10.01, 22.584], [0.855, 7.157, 19.246], [4.21, 2.499, 18.712], [0.284, 9.969, 24.536], [0.287, 7.161, 24.597], [0.458, 7.186, 17.31], [0.478, 8.621, 20.969], [0.287, 8.598, 23.067], [5.545, 6.679, 20.023], [7.286, 3.355, 23.074], [7.387, 7.295, 19.071], [7.288, 7.163, 24.599], [3.787, 3.35, 23.07], [10.432, 3.275, 20.992], [8.157, 6.604, 15.353], [0.288, 1.91, 24.596], [9.035, 6.015, 24.174], [5.538, 2.237, 22.785], [7.325, 6.82, 17.179], [2.376, 2.131, 15.124], [5.537, 6.014, 24.175], [9.036, 2.238, 22.783], [0.285, 4.719, 24.542], [9.306, 6.96, 20.039], [1.912, 10.181, 20.336], [2.447, 1.427, 19.596], [2.036, 7.484, 22.781], [9.612, 5.356, 15.589], [7.286, 8.604, 23.071], [4.37, 6.808, 18.076], [6.697, 3.718, 11.504], [0.228, 7.646, 12.576], [4.124, 1.225, 14.918], [2.822, 2.646, 17.226], [5.99, 9.928, 15.289], [9.218, 8.31, 15.537], [1.518, 9.65, 15.729], [4.993, 4.489, 18.483], [0.839, 2.759, 18.536], [1.153, 5.739, 15.779], [4.583, 4.908, 14.262], [9.426, 0.441, 16.75], [7.16, 3.95, 17.078], [6.853, 0.214, 17.189], [8.104, 2.395, 15.901], [8.792, 8.954, 18.462], [6.702, 5.081, 15.211], [7.751, 1.489, 12.089], [8.978, 3.034, 18.922]]}, "structure_after_r2SCAN": {"cell_angstrom": [10.5, 10.5, 30.0], "elements": "O Si O O O O O O O O O O O Si Si Si O O Si Si O O O O Si Si O Si Si O Si O Si O O O O Si O Si Si O O O Si O O O O O Si O O O O O O O Si O Si O Si O O Si Si Si Si O O O Hf O O Hf Hf O O O O O O O O O O O O Hf O O O Hf O Hf O O O O O O Hf O Hf O O Hf Hf Hf O O Hf O O O Hf Hf O O O O Hf O Hf Hf O Hf O Hf O Hf O O Hf Hf O O O Hf O O O Hf Bi Bi Bi O O O O O O La Bi Bi O Bi La O O O O O", "tags": "01100111000100001100110111110001100100111000001010010110000111100011001111121122222111212221111211212221112211212222112211212122112221122211121211111111111111111111", "positions_angstrom": [[9.02, 7.674, 6.282], [7.54, 7.963, 12.199], [1.194, 7.112, 10.879], [6.569, 7.898, 8.892], [5.704, 0.952, 7.934], [1.977, 7.381, 13.739], [5.947, 8.029, 11.958], [2.485, 1.549, 10.218], [7.184, 9.766, 6.344], [5.627, 4.313, 5.716], [6.888, 3.154, 7.601], [10.608, 1.349, 11.311], [9.786, 10.264, 6.242], [10.114, 6.482, 6.62], [3.222, 9.884, 6.562], [6.782, 3.162, 5.973], [9.859, 0.864, 13.754], [0.688, 1.902, 15.806], [4.653, 4.762, 6.982], [9.652, 3.538, 6.257], [5.664, 5.909, 10.578], [1.885, 9.463, 9.978], [3.261, 10.345, 8.114], [5.766, 2.646, 9.994], [4.785, 6.979, 11.535], [2.257, 7.867, 9.962], [3.765, 7.735, 10.568], [9.506, 1.718, 12.44], [9.175, 4.836, 8.879], [6.327, 1.685, 5.482], [5.993, 0.391, 6.41], [7.078, 10.144, 10.32], [2.903, 8.301, 14.75], [0.166, 2.249, 6.115], [3.303, 5.57, 6.557], [7.975, 6.755, 13.112], [5.41, 5.811, 7.948], [2.508, 6.942, 6.974], [3.94, 9.121, 13.818], [5.062, 10.289, 14.077], [7.708, 8.849, 9.561], [2.224, 7.022, 8.567], [3.272, 8.268, 6.482], [9.987, 6.098, 8.212], [8.67, 9.215, 6.773], [1.891, 0.118, 5.941], [8.334, 7.885, 10.742], [4.352, 3.371, 7.818], [5.654, 0.295, 12.605], [10.084, 5.055, 5.81], [0.534, 0.724, 6.644], [9.744, 4.548, 10.363], [1.067, 7.062, 6.263], [9.55, 3.327, 12.644], [4.211, 6.163, 12.748], [8.748, 9.251, 8.394], [8.274, 3.358, 5.401], [9.363, 3.619, 7.84], [5.638, 2.512, 8.407], [2.159, 1.513, 12.964], [7.068, 0.087, 11.894], [5.128, 3.448, 12.756], [10.503, 4.381, 11.798], [4.597, 10.316, 5.842], [0.81, 0.624, 8.274], [6.348, 6.304, 9.148], [1.63, 2.001, 11.544], [9.808, 1.17, 15.351], [2.168, 0.381, 9.164], [7.698, 5.417, 9.143], [7.941, 9.462, 12.698], [1.409, 3.627, 11.511], [9.562, 4.473, 19.956], [7.7, 3.004, 20.622], [7.649, 8.139, 20.542], [2.375, 0.345, 23.775], [9.473, 8.956, 19.974], [7.837, 4.862, 18.994], [4.124, 6.743, 24.206], [4.124, 9.55, 24.147], [7.623, 9.552, 24.155], [7.626, 1.494, 24.205], [4.125, 4.301, 24.152], [0.07, 5.636, 12.823], [6.238, 8.389, 18.257], [4.546, 2.968, 20.315], [9.364, 4.348, 22.199], [3.526, 7.227, 15.773], [9.373, 7.069, 22.391], [9.374, 0.347, 23.777], [5.873, 9.596, 22.194], [4.021, 8.799, 20.421], [10.666, 0.182, 19.873], [6.04, 4.327, 20.028], [5.428, 0.361, 18.902], [2.375, 5.595, 23.779], [0.738, 4.701, 18.887], [2.791, 3.82, 14.544], [9.363, 9.596, 22.193], [3.094, 6.311, 18.978], [7.622, 4.303, 24.16], [5.873, 4.347, 22.198], [5.876, 0.346, 23.779], [1.53, 8.816, 18.306], [5.915, 9.367, 19.984], [7.949, -0.018, 19.745], [4.124, 1.491, 24.205], [0.625, 2.932, 22.679], [10.787, 8.645, 16.554], [9.122, 1.514, 20.173], [2.372, 4.343, 22.197], [6.134, 1.908, 17.06], [4.126, 8.181, 22.676], [2.375, 1.817, 22.388], [5.875, 7.068, 22.394], [2.372, 9.592, 22.192], [1.208, 6.699, 18.956], [4.537, 2.09, 18.384], [0.622, 9.551, 24.145], [0.625, 6.743, 24.205], [0.84, 6.708, 17.036], [0.813, 8.188, 20.587], [0.625, 8.18, 22.675], [5.879, 6.279, 19.624], [7.624, 2.937, 22.682], [7.711, 6.886, 18.68], [7.626, 6.745, 24.208], [4.125, 2.932, 22.679], [10.748, 2.852, 20.613], [8.354, 6.085, 15.011], [0.626, 1.492, 24.204], [9.373, 5.598, 23.782], [5.877, 1.819, 22.393], [7.527, 6.544, 16.734], [2.593, 1.934, 14.919], [5.876, 5.596, 23.783], [9.375, 1.82, 22.391], [0.623, 4.302, 24.15], [9.605, 6.546, 19.673], [2.245, 9.761, 19.96], [2.799, 0.987, 19.235], [2.374, 7.066, 22.39], [9.712, 4.796, 15.558], [7.624, 8.186, 22.679], [4.678, 6.375, 17.692], [6.672, 3.718, 11.519], [0.242, 7.775, 12.578], [4.318, 1.031, 14.778], [3.128, 2.369, 16.961], [6.232, 9.726, 15.013], [9.921, 7.561, 15.021], [1.834, 9.328, 15.455], [5.287, 4.096, 18.138], [1.195, 2.423, 18.275], [1.162, 5.531, 15.173], [4.746, 4.822, 14.277], [9.678, -0.199, 16.21], [7.529, 3.481, 16.7], [7.182, -0.19, 16.928], [8.393, 1.859, 15.634], [9.124, 8.513, 18.069], [7.023, 4.551, 14.752], [7.944, 1.48, 11.966], [9.296, 2.597, 18.542]]}, "run_times": ["melt and quench of 2 cells with the learned potential PET-MAD, 64 runs (164 atoms): 2,636 to 8,797 s each on 4 vCPUs (AMD EPYC, Intel Xeon).", "r²SCAN relaxation, 127 runs (164 atoms): 116 to 1,249 s each on 16 vCPUs (AMD EPYC, Intel Xeon).", "HSE06 single point, 4 runs (164 atoms): 659 to 1,110 s each on 16 vCPUs (Intel Xeon)."]}